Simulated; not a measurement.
{"formula": "Sr2Zr2Sb2OF2", "space_group": "I4/mmm", "property": "Mössbauer parameters", "of": {"nucleus": "121Sb"}, "method": {"name": "r²SCAN", "program": "dft", "known_error": "In our tests its isomer shifts missed 16 measured ones by 0.5 mm/s on average, and its quadrupole couplings missed 83 measured ones of various elements, three of them Sb's, by 10% in the median."}, "notes": ["The parameters are for atoms at rest. Velocities are for the γ ray of 37.13 keV. The coupling is eQVzz, for the ground level's tabulated quadrupole moment Q of −543 mb (Stone, IAEA, INDC(NDS)-0833, 2021).", "The hyperfine field rests on the calculated magnetic order, leaves out its orbital and dipolar parts, and isn't given as a value. At Sb in Pd₂MnSb it was 15% too large (Phys. Rev. C 13, OSTI 7362589).", "The isomer shift is against InSb, from the density at the nucleus by a straight line that is fitted to the measured shifts of 16 sites. In our tests that line put InSb itself at +0.47 mm/s, and not at zero. How well it ranks similar crystals hasn't been tested.", "Spin–orbit coupling is left out, which can move the gradients at and beside Sb. In our tests it moved some heavy elements' by next to nothing, and Bi's in Bi₂Se₃ by over half.", "The gradients are those of the magnetic state, whose order, uneven filling of the orbitals or slight distortion can give a site a gradient or an asymmetry that the structure's symmetry forbids.", "The remaining notes are on the crystal's structure and ground state.", "Without a U, r²SCAN can turn an insulating oxide or halide with moments into a metal."], "caution": "The crystal's structure or ground state is in some doubt; see the notes after the results.", "values": {"sites": {"Sb": {"isomer_shift_mm_per_s": 1.28, "quadrupole_coupling_mm_per_s": 2.4, "Vzz_1e21_V_per_m2": -5.48, "asymmetry": 0.24, "Vzz_axis": "along c", "contact_hyperfine_field_T": null}}}, "structure": {"cell": {"a": 4.353, "c": 20.488}, "sites": [["Sr", "4e", 0, 0, 0.188], ["Zr", "4c", 0, 0.5, 0], ["Sb", "4e", 0, 0, 0.3973], ["O", "2a", 0, 0, 0], ["F", "4d", 0, 0.5, 0.25]], "relaxed_in": "r²SCAN", "starting_structure": "a calculated one from the Open Quantum Materials Database"}, "ground_state": {"method": "r²SCAN", "program": "dft", "energy_above_hull_meV_per_atom": 6, "magnetic_order": "antiferromagnetic"}, "notes_on_the_results": {"notes": ["At Sb the calculation gives a contact hyperfine field of size 1.5 T.", "By Löwdin's projections, Sb's valence shell holds 1.53 s and 3.93 p electrons, of which the p orbital along the axis of Vzz holds 1.31 electrons, and the two across it 1.31 each on average. These counts move charge from anions to cations, so they compare only between sites with like neighbours, and to about 0.03 electron. In our tests an imbalance of under 0.2 electron followed the gradient poorly. In a few test crystals an s electron was worth about −19 mm/s of shift, and a p electron +1.", "The remaining notes are on the crystal's structure and ground state.", "Only some starts reach its moments, and DFT often gives such a metal moments that the real one lacks, so this one's may not be real.", "In its magnetic order, a distortion strains the crystal by up to 0.4%, which is averaged out in the structure that is given."]}, "run_times": {"this_property": ["r²SCAN single point with electric field gradients, 2 runs (18 atoms, spin-polarised): 50 s (240 k-points) and 92 s (540 k-points) on 16 vCPUs (AMD EPYC).", "r²SCAN single point (18 atoms, 288 k-points, spin-polarised): 68 s on 16 vCPUs (AMD EPYC).", "Together these used 56 vCPU-minutes."]}}